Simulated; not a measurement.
{"formula": "ErBO3", "space_group": "C2/c", "property": "lattice thermal conductivity", "of": {"temperature_K": 300}, "method": {"name": "the phonons' Boltzmann equation with three-phonon, four-phonon and isotope scattering, and wave-like tunnelling between branches, on forces from r²SCAN", "program": "Our DFT code, phono3py 4.13 and FourPhonon 1.3, with our own scripts for the force constants", "known_error": "In our test of r²SCAN near 300 K on 44 crystals that are bonded in three dimensions, it lay typically 13% above single crystals' measured values and 50% above polycrystals', and one in ten was off by a factor of 2."}, "notes": ["The conductivity is a mean over directions, for the perfect lattice as it is at 0 K, whether or not that survives to this temperature.", "The force constants were fitted to the forces in 70 randomly displaced supercells, with Born charges found by perturbation theory in our DFT code with r²SCAN.", "The strongest bonds set the cubic forces' share, which says little of a loosely held atom.", "The carriers' medians are weighted by the heat that each mode carries, and that of the free path needn't be the product of the other two. These medians follow whichever modes still carry the heat, so more scattering can raise them.", "Branches are counted from the lowest at each wavevector.", "The phonons' mesh has 210 wavevectors, and a listed mode's share of the heat is that of all its equivalent wavevectors together. The modes nearest Γ also stand for the longer waves that the mesh misses, so their shares, and those of the lowest frequencies, depend on the mesh.", "Tunnelling between branches is in the conductivity, and is left out of the shares of the heat and of the medians.", "The 4f levels of Er, which scatter phonons and hold heat in a real crystal, are left out.", "An element's sites are numbered in the order in which the structure lists them.", "Wavevectors q are in the reciprocal axes of the conventional cell.", "Our tests of these vibrations against measurement had no crystal with a partly filled 4f shell in the core.", "The remaining notes are on the crystal's structure and ground state.", "Er is calculated as trivalent, with its 4f electrons held in the core, so their moment and levels are left out. Its PAW file is pslibrary's, regenerated with an added f projector that was set by agreement with VASP.", "The gap in r²SCAN is usually too narrow, but the 4f levels that are left out, above all Pr's and Tb's, can really lie inside a wide gap, and make the real one narrower still."], "structure": {"cell": {"a": 11.207, "b": 6.481, "c": 9.479, "beta": 112.79}, "sites": [["Er", "4c", 0.25, 0.25, 0], ["Er", "8f", 0.0855, 0.2442, 0.4994], ["B", "4e", 0, 0.8254, 0.25], ["B", "8f", 0.1205, 0.4617, 0.2467], ["O", "4e", 0, 0.3638, 0.25], ["O", "8f", 0.0487, 0.0651, 0.8929], ["O", "8f", 0.1091, 0.3078, 0.7481], ["O", "8f", 0.1256, 0.4078, 0.1011], ["O", "8f", 0.2235, 0.4066, 0.3892]], "relaxed_in": "r²SCAN", "starting_structure": "a measured one from the Crystallography Open Database"}, "values": {"conductivity_W_per_m_K": 5.7, "conductivity_by_axis_W_per_m_K": {"a": 5.2, "b": 5.2, "c": 6.3}, "principal_conductivities_W_per_m_K": [5.2, 5.2, 6.7], "isotopically_pure_conductivity_W_per_m_K": 5.8, "conductivity_in_100_nm_grains_W_per_m_K": 3.1, "conductivity_by_axis_within_one_100_nm_grain_W_per_m_K": {"a": 3.0, "b": 2.7, "c": 3.5}, "frequency_below_which_heat_is_carried_in_100_nm_grains_cm-1": {"50%": 70, "90%": 274}, "percent_of_heat_by_the_lowest_three_branches_in_100_nm_grains": 71, "lattice_thermal_diffusivity_mm2_per_s": 2.3, "isochoric_heat_capacity_MJ_per_m3_K": 2.46, "heat_carriers": {"median_free_path_nm": 87, "median_speed_km_per_s": 3.6, "median_lifetime_ps": 22, "percent_of_heat_capacity_that_carries_half_the_heat": 0.32}, "frequency_below_which_heat_is_carried_cm-1": {"50%": 54, "90%": 133}, "percent_of_heat_by_frequency_cm-1": {"0 to 50": 36, "50 to 100": 50, "100 to 150": 6, "150 to 200": 1, "200 to 250": 1, "250 to 300": 1, "over 300": 5}, "percent_of_heat_by_branch": {"1": 28, "2": 27, "3": 29, "4": 1, "5": 2, "6": 2, "7 to 90": 12}, "modes_that_carry_the_most_heat": [{"branch": 3, "at": "q = (0, 0, 1/5)", "equivalent_wavevectors": 2, "frequency_cm-1": 54, "speed_km_per_s": 7.0, "lifetime_ps": 40, "percent_of_heat": 7.3}, {"branch": 3, "at": "q = (0, 1/7, 0)", "equivalent_wavevectors": 2, "frequency_cm-1": 46, "speed_km_per_s": 6.1, "lifetime_ps": 39, "percent_of_heat": 5.2}, {"branch": 3, "at": "q = (1/3, 0, −1/5)", "equivalent_wavevectors": 2, "frequency_cm-1": 67, "speed_km_per_s": 5.9, "lifetime_ps": 23, "percent_of_heat": 4.0}, {"branch": 3, "at": "q = (0, 1/7, 1/5)", "equivalent_wavevectors": 4, "frequency_cm-1": 73, "speed_km_per_s": 6.2, "lifetime_ps": 14, "percent_of_heat": 3.7}, {"branch": 1, "at": "q = (0, 1/7, 0)", "equivalent_wavevectors": 2, "frequency_cm-1": 28, "speed_km_per_s": 3.6, "lifetime_ps": 77, "percent_of_heat": 3.6}, {"branch": 1, "at": "q = (0, 1/7, 1/5)", "equivalent_wavevectors": 4, "frequency_cm-1": 37, "speed_km_per_s": 3.4, "lifetime_ps": 46, "percent_of_heat": 3.5}, {"branch": 2, "at": "q = (0, 1/7, 0)", "equivalent_wavevectors": 2, "frequency_cm-1": 32, "speed_km_per_s": 4.1, "lifetime_ps": 56, "percent_of_heat": 3.4}, {"branch": 3, "at": "q = (1/3, 0, 0)", "equivalent_wavevectors": 2, "frequency_cm-1": 71, "speed_km_per_s": 6.2, "lifetime_ps": 17, "percent_of_heat": 3.1}], "heat_capacity_weighted_anharmonic_linewidth_percent_of_frequency": 2.2, "cubic_forces_at_classical_thermal_displacements_percent_of_harmonic": 12, "four_phonon_percent_of_heat_carrying_phonons_scattering": 7, "tunnelling_percent_of_conductivity": 7}, "ground_state": {"method": "r²SCAN", "program": "our DFT code", "energy_above_hull_meV_per_atom": 0, "magnetic_order_without_4f_moments": "none"}, "notes_on_the_results": {"notes": ["The direction of the lowest principal value lies 9° from a.", "The conductivity would be 7% higher without four-phonon scattering, and unchanged in the relaxation-time approximation.", "Our own correction for the longest sound waves, which phono3py's mesh samples poorly, gives 22% of the conductivity.", "The grains' walls are taken to scatter every phonon. The conductivity in grains includes 0.42 W/(m K) of tunnelling, which was calculated again with the walls' scattering added to the modes' widths. The values by axis within one grain include tunnelling.", "Tunnelling isn't calculated again for the mean values without four-phonon scattering and with one isotope of each element, but is held at 0.42 W/(m K).", "By the fitted force constants, the lowest optical mode at Γ is 85 cm⁻¹, moving the atoms mostly along b, with 97% of its kinetic energy on Er (60% on Er1 and 37% on Er2); and the lowest mode of the waves that double the cell, at q = (0, 0, 1/2), is 68 cm⁻¹, moving the atoms mostly along b, with 90% of its kinetic energy on Er (45% on Er1 and 44% on Er2). A mode can be low because its atoms are heavy, so these shares needn't show which atom is held most loosely.", "A separate calculation of its harmonic spectrum, by frozen waves, found no imaginary mode at its own wavevectors."]}, "run_times": {"this_property": ["Drawing of randomly displaced supercells: 4 s on 4 vCPUs (Intel Xeon).", "Our DFT code, r²SCAN single point, 74 runs: from 8 s (90 atoms, 4 k-points) to 34 s (150 atoms, 6 k-points) on 16 vCPUs (AMD EPYC), summing to 23 min.", "Our DFT code, r²SCAN DFPT permittivity and Born charges with their ground state (30 atoms, 30 k-points): 2.1 min on 16 vCPUs (AMD EPYC).", "phono3py and FourPhonon, phonon Boltzmann transport with three-phonon scattering and randomly sampled four-phonon processes, after a fit of force constants to given forces (30 atoms, 210 three-phonon q-points): 21 min on 16 vCPUs (AMD EPYC).", "Together these used 12 vCPU-hours."]}}